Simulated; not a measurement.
{"formula": "Mo2Te3Se", "space_group": "P3m1", "property": "Raman spectrum", "method": {"name": "harmonic modes at Γ, from force constants by displacements in r²SCAN+rVV10, and Born charges and Raman tensors by perturbation theory in r²SCAN, with Placzek's formula for a powder's areas at 532 nm and 300 K, off resonance", "program": "The DFT code, with our own scripts for the modes, their symmetries and their areas", "known_error": "In our tests on 40 insulators, half of 110 measured Raman lines were met within 1.4%, and nine in ten within 7%; the line of largest area was the one that is measured strongest in 8 of 10 crystals (whose spectra we took from memory), and no efficiency was set against a measured one."}, "notes": ["Strongest means of largest area. Widths aren't calculated, and a narrow line may stand taller.", "Only a few kinds of bond are examined in naming a mode's motion, so it may also stretch others.", "Polar modes are given at their transverse frequencies, with only the Raman area that is scattered within about 15 cm⁻¹ of those. Their longitudinal and oblique waves scatter at other frequencies, and are left out of the lines, the total and the shares.", "Stability away from Γ wasn't calculated.", "The values leave out spin–orbit coupling.", "The remaining notes are on the crystal's structure and ground state.", "Without spin–orbit coupling, a narrow gap in r²SCAN+rVV10 of a compound of Sb, Te, Hg or Tl can be too wide as well as too narrow."], "caution": "Some of these results are doubtful; see the notes after them.", "structure": {"cell": {"a": 3.481, "c": 13.903}, "sites": [["Mo", "1a", 0, 0, 0], ["Mo", "1b", "1/3", "2/3", 0.4844], ["Te", "1a", 0, 0, 0.3535], ["Te", "1a", 0, 0, 0.6149], ["Te", "1b", "1/3", "2/3", 0.8683], ["Se", "1b", "1/3", "2/3", 0.114]], "relaxed_in": "r²SCAN+rVV10", "starting_structure": "a calculated one from the Materials Project"}, "values": {"lines_allowed_by_symmetry": 10, "strongest_line_cm-1": 176, "strongest_line_percent_of_area": 53, "strongest_line_efficiency_1e-9_per_cm_per_sr": 6200, "total_efficiency_1e-9_per_cm_per_sr": 12000, "lines": [{"frequency_cm-1": 24, "symmetry": "E", "area_percent_of_strongest": null, "kinetic_energy_and_motion": "Te 57%, Mo 29%"}, {"frequency_cm-1": 39, "symmetry": "A1", "area_percent_of_strongest": null, "kinetic_energy_and_motion": "Te 56%, Mo 30%"}, {"frequency_cm-1": 120, "symmetry": "E", "area_percent_of_strongest": 1, "kinetic_energy_and_motion": "Te 100%"}, {"frequency_cm-1": 138, "symmetry": "E", "area_percent_of_strongest": 1, "kinetic_energy_and_motion": "Te 50%, Se 46%"}, {"frequency_cm-1": 176, "symmetry": "A1", "area_percent_of_strongest": 100, "kinetic_energy_and_motion": "Te 100%"}, {"frequency_cm-1": 203, "symmetry": "A1", "area_percent_of_strongest": 67, "kinetic_energy_and_motion": "Te 51%, Se 44%"}, {"frequency_cm-1": 241, "symmetry": "E", "area_percent_of_strongest": 2, "kinetic_energy_and_motion": "Mo 73%, Te 27%; stretches Mo–Te"}, {"frequency_cm-1": 257, "symmetry": "E", "area_percent_of_strongest": 8, "kinetic_energy_and_motion": "Mo 64%, Se 28%; stretches Mo–Se and Mo–Te"}, {"frequency_cm-1": 294, "symmetry": "A1", "area_percent_of_strongest": "<1", "kinetic_energy_and_motion": "Mo 72%, Te 27%; stretches Mo–Te"}, {"frequency_cm-1": 318, "symmetry": "A1", "area_percent_of_strongest": 8, "kinetic_energy_and_motion": "Mo 63%, Se 30%; stretches Mo–Se and Mo–Te"}], "optical_modes_by_where_symmetry_allows_them": {"Raman and infrared": "5A1 + 5E"}, "mean_electronic_permittivity": 15.11}, "ground_state": {"method": "r²SCAN+rVV10", "program": "dft", "energy_above_hull_meV_per_atom": 21, "magnetic_order": "none"}, "notes_on_the_results": {"notes": ["Its lines under 50 cm⁻¹ aren't counted among the strongest, in the shares or in the efficiencies. They lie close to the laser's own line, and their areas go nearly as the inverse square of an unsure frequency. As calculated, and in percent of the strongest line above 50 cm⁻¹, those areas are 15 at 24 and 1 at 39 cm⁻¹.", "The line at 203 cm⁻¹ is 67% as strong as the strongest, so the calculation's error could make them change places.", "In the vibration at 176 cm⁻¹, with the largest move of an atom taken as 0.1 Å, the first-order changes of length include −0.01 to +0.07 Å for Mo–Te (2.71 to 2.72 Å long).", "For the three strongest lines above 50 cm⁻¹, the sites with at least 15% of the kinetic energy are: Te2 (50%) and Te1 (50%) in the A1 line at 176 cm⁻¹; Te3 (51%) and Se (44%) in the A1 line at 203 cm⁻¹; Mo1 (64%) and Se (28%) in the E line at 257 cm⁻¹. An element's sites are numbered in the structure's order.", "With a least direct gap of only 0.85 eV in r²SCAN+rVV10, the Raman strengths are rough, and in our test a gap of 1.2 eV gave ZnO the wrong strongest line. They grow fast as a gap narrows, so any error in the gap shows in them, and a laser of 2.33 eV that is near the real gap, or above it, gives other strengths, by resonance.", "The remaining notes are on the crystal's structure and ground state.", "Learned potentials relaxed some other structures of this formula and put them higher, and DFT didn't calculate them, so one may still be lower."]}, "run_times": {"this_property": ["r²SCAN+rVV10 finite-difference Γ-point phonons with their ground state (6 atoms, 225 k-points): 35 s on 16 vCPUs (AMD EPYC).", "r²SCAN DFPT permittivity and Born charges with their ground state (6 atoms, 225 k-points, further k-points of its own for the field's response): 53 s on 4 vCPUs (Intel Xeon 6975P-C).", "r²SCAN DFPT Raman tensors and χ⁽²⁾ with their ground state (6 atoms, 98 k-points, 432-point k-mesh for the density and further k-points of its own for the field's response): 2.1 min on 16 vCPUs (AMD EPYC).", "Together these used 46 vCPU-minutes."]}}